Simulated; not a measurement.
{"formula": "Au2ZnAl", "space_group": "P4mm", "property": "phonon-limited electrical resistivity", "method": {"name": "An attempt at harmonic phonons and their coupling to the electrons by linear response in r²SCAN, without spin–orbit coupling", "program": "dft", "known_error": "In our tests, several metals that have been made had an imaginary phonon in PBEsol, and of the 48 that didn't, three had one in r²SCAN."}, "structure": {"cell": {"a": 3.504, "c": 5.341}, "sites": [["Au", "1a", 0, 0, 0], ["Au", "1b", 0.5, 0.5, 0.3267], ["Zn", "1a", 0, 0, 0.5117], ["Al", "1b", 0.5, 0.5, 0.8123]], "relaxed_in": "r²SCAN", "starting_structure": "a calculated one from the Alexandria database"}, "values": {"resistivity_300K_microohm_cm": null}, "ground_state": {"method": "r²SCAN", "program": "dft", "energy_above_hull_meV_per_atom": 11, "magnetic_order": "none"}, "notes_on_the_results": {"notes": ["No value is given. In r²SCAN it has an imaginary harmonic phonon, of 2.4i meV at q = (0.5, 0.5, 0) in the reciprocal axes of the cell that is given. The crystal may distort, or be held by its atoms' own motion, or the functional may be wrong. A mode this small can also come from too few k-points. Over the two modes of that frequency, Al has 46% of the atoms' mean square displacement, Au 37% and Zn 16%. That displacement is 100% in the plane of a and b. Of the mean square motion between Al and its nearest neighbours (Au), 1% is along the bonds and the rest across them. Spin–orbit coupling is left out, which may matter with Au."]}, "run_times": {"this_property": ["r²SCAN single point (4 atoms, 150 k-points): 6 s on 4 vCPUs (Intel Xeon).", "r²SCAN relaxation (4 atoms, 576 k-points, 4 steps): 16 s on 4 vCPUs (Intel Xeon).", "r²SCAN relaxation (4 atoms, 3,136 k-points, 5 steps): 18 s on 16 vCPUs (Intel Xeon).", "r²SCAN DFPT electron–phonon coupling with its ground state, Boltzmann resistivity and Eliashberg equations, completed despite an imaginary phonon (4 atoms, 256 k-points, 32-point q-mesh, 6,912-point fine k- and q-mesh): 8.1 min on 16 vCPUs (Intel Xeon).", "Together these used 2.3 vCPU-hours."]}}